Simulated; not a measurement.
{"formula": "CrSnO4", "space_group": "P2_1/c", "property": "dielectric response", "method": {"name": "r²SCAN+U (U = 1 eV on Cr) finite displacements for the vibrations and the Born charges, by forces and Berry phases, and HSE06 perturbation theory for the electronic permittivity, at 0 K, in its magnetic order", "program": "dft", "known_error": "In our tests of this method on magnetic insulators in which HSE06 gave a value, most of them with a U, the electronic permittivity was typically 5% from the measured one (12 crystals, whose mean errors reached 10%), and the static one typically 7% (15, many measured at room temperature, whose mean errors reached 21%)."}, "notes": ["Perturbation theory here doesn't take r²SCAN with spin, so the electronic permittivity is HSE06's, on the same structure.", "The indices and the reflectance, at normal incidence, hold well below the gap and above the vibrations, and the polarisability is by Clausius and Mossotti's relation. A single permittivity is a mean over directions, and the single index and the reflectance follow from the mean electronic permittivity. The principal indices are listed lowest first, and the birefringence is their spread.", "Tensors have x along a and y in the plane of a and b, and a Born tensor is that of the atom at its site's listed position, with a row for each direction of the field. An element's sites are numbered in the structure's order.", "The listed frequencies are harmonic, at Γ and transverse, with each degenerate set given once. Stability away from Γ wasn't calculated.", "The values leave out spin–orbit coupling.", "The remaining notes are on the crystal's structure and ground state.", "r²SCAN+U can choose the wrong magnetic order, or give one to a crystal that really has none."], "caution": "Some of these results are doubtful; see the notes after them.", "values": {"static_permittivity": 28.2, "electronic_permittivity": 6.3, "ionic_permittivity": 21.9, "refractive_index": 2.51, "principal_refractive_indices": [2.375, 2.552, 2.596], "birefringence": 0.222, "reflectance_below_the_gap": 0.185, "electronic_polarisability_Å3_per_formula_unit": 9.84, "static_permittivity_tensor": [[30.6, 0, -13.6], [0, 28.5, 0], [-13.6, 0, 25.5]], "electronic_permittivity_tensor": [[5.97, 0, -0.51], [0, 6.51, 0], [-0.51, 0, 6.41]], "born_charges_e": [{"site": "Cr", "mean": 5.48, "tensor": [[5.15, 0.68, -0.89], [1.18, 5.72, -0.06], [-0.85, -1.81, 5.58]]}, {"site": "Sn", "mean": 4.93, "tensor": [[5.72, 0.19, 0.93], [-0.65, 4.92, -1.31], [-0.41, 0.74, 4.14]]}, {"site": "O1", "mean": -2.7, "tensor": [[-2.37, 1.14, 0.5], [1.5, -3.07, -1.05], [0.94, -1.56, -2.66]]}, {"site": "O2", "mean": -2.5, "tensor": [[-3.06, -0.81, -0.52], [-0.68, -2.25, 0.24], [-0.31, 0.01, -2.2]]}], "infrared_active_frequencies_cm-1": [134, 145, 176, 177, 201, 248, 249, 317, 319, 361, 362, 371, 400, 466, 513, 518, 521, 584, 591, 706, 715], "permittivity_that_each_adds": [0.81, 3.86, 0.91, 0.07, 0.22, 4.58, 2.84, 2.0, 1.2, 0.16, 0.1, 0.81, 0.04, 1.39, 0.34, 0.48, 0.97, 0.59, 0.38, 0.09, 0.06], "other_optical_frequencies_cm-1": [147, 288, 299, 422, 437, 451, 476, 487, 612, 614, 657, 759], "highest_polar_longitudinal_frequency_cm-1": 807}, "structure": {"cell": {"a": 5.484, "b": 4.6, "c": 5.497, "beta": 111.43}, "sites": [["Cr", "2a", 0, 0, 0], ["Sn", "2d", 0.5, 0, 0.5], ["O", "4e", 0.1345, 0.2089, 0.3377], ["O", "4e", 0.339, 0.6743, 0.6371]], "relaxed_in": "r²SCAN+U (U = 1 eV on Cr)", "starting_structure": "a calculated one from the Alexandria database"}, "ground_state": {"method": "r²SCAN+U", "program": "dft", "energy_above_hull_meV_per_atom": 69, "magnetic_order": "ferromagnetic"}, "notes_on_the_results": {"notes": ["Of the 21.9 that the ions add to the mean permittivity, 4.58 comes from the vibration at 248 cm⁻¹ (kinetic energy 72% O, 14% Sn and 14% Cr), 3.86 from that at 145 cm⁻¹ (66% Sn, 17% O and 16% Cr) and 2.84 from that at 249 cm⁻¹ (85% O and 13% Cr). The lowest vibration that adds 0.1 or more is at 134 cm⁻¹ (84% Sn and 11% Cr), and adds 0.81. The polar vibrations' mean frequency, weighted by what each adds and taken over inverse squares, is 222 cm⁻¹.", "The lowest optical vibration's kinetic energy is 84% Sn and 11% Cr, and the highest one's 100% O.", "Where the gap without exact exchange is narrow or closed, as it is here, HSE06's electronic permittivity can be far off.", "The structure's symmetry forbids piezoelectricity.", "A comparison in PBEsol, with a U of 2.8 eV on Cr, on the crystal relaxed again, gave no result. In PBEsol+U the least direct gap is only 0.29 eV, under our limit of 0.3 eV, below which the response to a field may not be converged. That relaxation, and any run in PBEsol with phonons or Berry phases, count in this record's times, but not in its values.", "The remaining notes are on the crystal's structure and ground state.", "In our tests on oxides of tetravalent or pentavalent Cr, so narrow a gap in r²SCAN with a U was typically a quarter of HSE06's. So it may be several times too narrow, though the only one that we could set against measurement was too wide."]}, "run_times": {"this_property": ["r²SCAN+U finite-difference Γ-point phonons with their ground state (12 atoms, 288 k-points, spin-polarised): 4.0 min on 16 vCPUs (AMD EPYC).", "r²SCAN+U single point with Berry-phase polarisation, 19 runs (12 atoms, 392 k-points, spin-polarised): 10 to 63 s each on 16 vCPUs, summing to 14 min.", "HSE06 single point (12 atoms, 64 k-points, spin-polarised): 1.9 min on 16 vCPUs (Intel Xeon).", "HSE06 DFPT permittivity and Born charges with their ground state (12 atoms, 64 k-points, further k-points of its own for the field's response, spin-polarised): 4.8 min on 32 vCPUs (Intel Xeon).", "PBEsol+U single point, 10 runs (12 atoms, spin-polarised): from 7 s (36 k-points, light settings) to 43 s (288 k-points) on 4 vCPUs (Intel Xeon), summing to 2.7 min.", "PBEsol+U search for the lowest filling of the orbitals, 2 runs (12 atoms, 24 k-points, spin-polarised, light settings): 7 to 46 s each on 4 vCPUs (Intel Xeon).", "PBEsol+U relaxation (12 atoms, 150 k-points, spin-polarised, 6 steps): 22 s on 16 vCPUs (Intel Xeon).", "PBEsol+U single point with band energies, 3 runs (12 atoms, 280 k-points, spin-polarised): from 9 s (bands at 22 k-points) to 21 s (bands at 30 k-points) on 16 vCPUs (Intel Xeon), summing to 49 s.", "Together these used 8.5 vCPU-hours."]}}